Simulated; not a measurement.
{"formula": "Fe2P", "space_group": "P-62m", "property": "the elastic constants, and the bulk, shear and Young's moduli", "method": {"name": "small strains, starting from the crystal as relaxed in revPBE+D3", "program": "our DFT code", "run_in": "revPBE+D3", "as_run": ["Our DFT code strained the relaxed crystal, in revPBE+D3."], "in_general": "The cell is strained slightly along each independent direction, its atoms are relaxed, and the elastic constants are read from the stresses, in the ground state's own method and magnetic order. The moduli are Hill's means for a dense polycrystal at 0 K. They say how a perfect crystal gives at first, and nothing of when it yields or breaks. Our DFT code, VASP or ABINIT gives the forces and stresses, and our own scripts fit the constants to them. Outside our DFT code they also relax the atoms, and they correct VASP's stress for its cutoff."}, "notes": ["Our DFT code strained the relaxed crystal, in revPBE+D3."], "values": {"bulk_modulus_in_GPa": 228, "shear_modulus_in_GPa": 106, "Young's_modulus_in_GPa": 275}, "structure": {"cell": {"a": 5.719, "c": 3.374}, "sites": [["Fe", "3f", 0.4104, 0, 0], ["Fe", "3g", 0.743, 0, 0.5], ["P", "1a", 0, 0, 0], ["P", "2d", "1/3", "2/3", 0.5]], "relaxed_in": "revPBE+D3", "starting_structure": "a measured one from the Crystallography Open Database"}, "notes_on_the_results": {"notes": ["Elastic constants in GPa (atoms relaxed under strains of about 2%, x along a and y in the plane of a and b): C₁₁ = 347, C₁₂ = 123, C₁₃ = 196, C₃₃ = 340, C₄₄ = 133.", "A polycrystal, by Hill's mean: bulk modulus 228 GPa, shear modulus 106 GPa, Young's modulus 275 GPa, Poisson's ratio 0.30."]}, "run_times": {"this_calculation": ["Our DFT code, revPBE+D3 relaxation in a fixed cell for the elastic constants, 5 runs (9 atoms, 2,880 k-points, spin-polarised): from 45 s (3 steps) to 8.5 min (5 steps) on 16 vCPUs, summing to 20 min."]}}